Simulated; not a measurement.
{"formula": "Sr2Zn3Ga4Al", "space_group": "P-4m2", "property": "electric field gradients and quadrupole couplings", "method": {"name": "r²SCAN", "program": "dft", "known_error": "In our tests on 74 crystals, 83 quadrupole couplings of various elements lay typically 10% from the measured ones, and within 25% four times in five, though small ones can be far off."}, "notes": ["The gradients are for atoms at rest. Vzz is the tensor's principal value of largest size. A coupling is the size of eQVzz/h, for the isotope's tabulated quadrupole moment Q (Stone, IAEA, INDC(NDS)-0833, 2021). A site's number counts its element's sites in the structure's order."], "values": {"sites": {"Sr": {"Vzz_1e21_V_per_m2": 2.48, "asymmetry": 0.2, "isotope": "87Sr", "quadrupole_coupling_size_MHz": 18.3, "highest_NQR_line_MHz": 3.04}, "Zn1": {"Vzz_1e21_V_per_m2": -2.27, "asymmetry": 0.0, "isotope": "67Zn", "quadrupole_coupling_size_MHz": 6.69, "highest_NQR_line_MHz": 2.01}, "Zn2": {"Vzz_1e21_V_per_m2": -1.43, "asymmetry": 0.14, "isotope": "67Zn", "quadrupole_coupling_size_MHz": 4.23, "highest_NQR_line_MHz": 1.26}, "Ga1": {"Vzz_1e21_V_per_m2": -6.86, "asymmetry": 0.0, "isotope": "69Ga", "quadrupole_coupling_size_MHz": 28.4, "highest_NQR_line_MHz": 14.2}, "Ga2": {"Vzz_1e21_V_per_m2": -6.33, "asymmetry": 0.0, "isotope": "69Ga", "quadrupole_coupling_size_MHz": 26.2, "highest_NQR_line_MHz": 13.1}, "Ga3": {"Vzz_1e21_V_per_m2": 1.87, "asymmetry": 0.41, "isotope": "69Ga", "quadrupole_coupling_size_MHz": 7.75, "highest_NQR_line_MHz": 3.98}, "Al": {"Vzz_1e21_V_per_m2": -1.46, "asymmetry": 0.0, "Vzz_axis": "along c", "isotope": "27Al", "quadrupole_coupling_size_MHz": 5.18, "highest_NQR_line_MHz": 1.55}}}, "structure": {"cell": {"a": 4.285, "c": 11.049}, "sites": [["Sr", "2g", 0, 0.5, 0.2534], ["Zn", "1a", 0, 0, 0], ["Zn", "2g", 0, 0.5, 0.6331], ["Ga", "1c", 0.5, 0.5, 0.5], ["Ga", "1d", 0, 0, 0.5], ["Ga", "2g", 0, 0.5, 0.8629], ["Al", "1b", 0.5, 0.5, 0]], "relaxed_in": "r²SCAN", "starting_structure": "a calculated one from the Alexandria database"}, "ground_state": {"method": "r²SCAN", "program": "dft", "energy_above_hull_meV_per_atom": 11, "magnetic_order": "none"}, "notes_on_the_results": {"notes": ["By Löwdin's projections, Al's p orbital along the axis of Vzz holds 0.76 electrons, and the two across it 0.73 each on average. These counts move charge from anions to cations, so they compare only between sites with like neighbours, and to about 0.03 electron. In our tests an imbalance of under 0.2 electron followed the gradient poorly.", "At Sr, Zn1, Zn2, Ga1, Ga2 and Ga3, a coarser mesh of k-points may change the gradient by up to a quarter, or by 0.04 × 10²¹ V/m² where it is small."]}, "run_times": {"this_property": ["r²SCAN single point with electric field gradients, 2 runs (10 atoms): 16 s (968 k-points) and 29 s (1,960 k-points) on 16 vCPUs (AMD EPYC).", "r²SCAN single point (10 atoms, 432 k-points): 35 s on 4 vCPUs (AMD EPYC).", "Together these used 14 vCPU-minutes."]}}